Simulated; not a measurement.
{"formula": "NaSrP", "space_group": "P-62m", "property": "Raman spectrum", "method": {"name": "harmonic modes at Γ, from force constants by displacements in r²SCAN+rVV10, and Born charges and Raman tensors by perturbation theory in r²SCAN, with Placzek's formula for a powder's areas at 532 nm and 300 K, off resonance", "program": "The DFT code, with our own scripts for the modes, their symmetries and their areas", "known_error": "In our tests on 40 insulators, half of 110 measured Raman lines were met within 1.4%, and nine in ten within 7%; the line of largest area was the one that is measured strongest in 8 of 10 crystals (whose spectra we took from memory), and no efficiency was set against a measured one."}, "notes": ["Strongest means of largest area. Widths aren't calculated, and a narrow line may stand taller.", "Only a few kinds of bond are examined in naming a mode's motion, so it may also stretch others.", "Stability away from Γ wasn't calculated.", "The remaining notes are on the crystal's structure and ground state.", "The gap in r²SCAN+rVV10 is typically 20 to 30% too narrow, by our tests."], "caution": "Some of these results are doubtful; see the notes after them.", "structure": {"cell": {"a": 7.631, "c": 4.47}, "sites": [["Na", "3f", 0.2417, 0, 0], ["Sr", "3g", 0.5848, 0, 0.5], ["P", "1b", 0, 0, 0.5], ["P", "2c", "1/3", "2/3", 0]], "relaxed_in": "r²SCAN+rVV10", "starting_structure": "a calculated one from the Materials Project"}, "values": {"lines_allowed_by_symmetry": 10, "strongest_line_cm-1": 93, "strongest_line_percent_of_area": 31, "strongest_line_efficiency_1e-9_per_cm_per_sr": 370, "total_efficiency_1e-9_per_cm_per_sr": 1200, "lines": [{"frequency_cm-1": 93, "symmetry": "E″", "area_percent_of_strongest": 16, "kinetic_energy_and_motion": "Sr 100%"}, {"frequency_cm-1": 93, "symmetry": "A1′", "area_percent_of_strongest": 100, "kinetic_energy_and_motion": "Sr 95%"}, {"frequency_cm-1": 111, "symmetry": "E′", "area_percent_of_strongest": 35, "kinetic_energy_and_motion": "Sr 84%"}, {"frequency_cm-1": 143, "symmetry": "E′", "area_percent_of_strongest": 7, "kinetic_energy_and_motion": "Sr 47%, P 31%, Na 22%"}, {"frequency_cm-1": 187, "symmetry": "E″", "area_percent_of_strongest": 5, "kinetic_energy_and_motion": "Na 100%; stretches Na–P"}, {"frequency_cm-1": 190, "symmetry": "E′", "area_percent_of_strongest": "<1", "kinetic_energy_and_motion": "Na 90%"}, {"frequency_cm-1": 198, "symmetry": "E′", "area_percent_of_strongest": 22, "kinetic_energy_and_motion": "P 74%, Na 23%; stretches Na–P"}, {"frequency_cm-1": 210, "symmetry": "E′", "area_percent_of_strongest": 56, "kinetic_energy_and_motion": "P 72%, Na 26%; stretches Na–P"}, {"frequency_cm-1": 228, "symmetry": "A1′", "area_percent_of_strongest": 5, "kinetic_energy_and_motion": "Na 95%; stretches Na–P"}, {"frequency_cm-1": 231, "symmetry": "E′", "area_percent_of_strongest": 80, "kinetic_energy_and_motion": "P 91%; stretches Na–P"}], "optical_modes_by_where_symmetry_allows_them": {"Raman": "2A1′ + 2E″", "infrared": "3A2″", "Raman and infrared": "6E′", "neither Raman nor infrared": "A1″ + 2A2′"}, "mean_electronic_permittivity": 6.7}, "ground_state": {"method": "r²SCAN+rVV10", "program": "dft", "energy_above_hull_meV_per_atom": 0, "magnetic_order": "none"}, "notes_on_the_results": {"notes": ["The line at 231 cm⁻¹ is 80% as strong as the strongest, so the calculation's error could make them change places.", "In the vibration at 93 cm⁻¹, with the largest move of an atom taken as 0.1 Å, the first-order changes of length include −0.03 to +0.03 Å for Na–P (2.90 to 2.96 Å long) and −0.02 to +0.10 Å for Sr–P (3.17 to 3.20 Å long, and changing most at 3.17).", "For the three strongest lines, the sites with at least 15% of the kinetic energy are: Sr (95%) in the A1′ line at 93 cm⁻¹; P2 (84%) in the E′ line at 231 cm⁻¹; P1 (60%) and Na (26%) in the E′ line at 210 cm⁻¹. An element's sites are numbered in the structure's order.", "With a least direct gap of only 1.75 eV in r²SCAN+rVV10, the Raman strengths are rough, and in our test a gap of 1.2 eV gave ZnO the wrong strongest line. They grow fast as a gap narrows, so any error in the gap shows in them, and a laser of 2.33 eV that is near the real gap, or above it, gives other strengths, by resonance.", "Polar modes are given at their transverse frequencies, with only the Raman area that is scattered within about 15 cm⁻¹ of those. Their longitudinal and oblique waves scatter at other frequencies, up to 291 cm⁻¹, and are left out of the lines, the total and the shares."]}, "run_times": {"this_property": ["r²SCAN+rVV10 finite-difference Γ-point phonons with their ground state (9 atoms, 96 k-points): 44 s on 16 vCPUs (AMD EPYC).", "r²SCAN DFPT permittivity and Born charges with their ground state (9 atoms, 96 k-points, 225-point k-mesh for the density and further k-points of its own for the field's response): 23 s on 16 vCPUs (AMD EPYC).", "r²SCAN DFPT Raman tensors and χ⁽²⁾ with their ground state (9 atoms, 45 k-points, 396-point k-mesh for the density and further k-points of its own for the field's response): 3.9 min on 16 vCPUs (Intel Xeon).", "Together these used 81 vCPU-minutes."]}}